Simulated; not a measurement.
{"formula": "KMnAs", "space_group": "P4/nmm", "property": "magnetocrystalline anisotropy and orbital moments", "method": {"name": "r²SCAN with spin–orbit coupling, in the projected form, by second variation", "program": "dft", "known_error": "On insulators with first-row d³ or high-spin d⁵ ions in our tests, it missed the measured anisotropy by up to 0.35 meV per magnetic atom. On eight of those in the DFT code, second variation missed by up to 0.13 meV, which was half of that crystal's measured value, and gave the wrong sign for one with a tiny anisotropy. r²SCAN has no unique form for spins that can tilt. On 60 random magnets with small cells, in the DFT code but with older PAW data and coarser k-meshes, the spin–orbit part in its multicollinear form, which we trust less, differed from the projected form's by a median of 21%, and had the other sign for 6. In the projected form, second variation came within 10% of self-consistent runs for 56 of the 58 of those that had both."}, "notes": ["In the calculated order, spins are opposed in all of the Mn–Mn pairs at 3.06 Å and in none at 4.33 Å. The real crystal's pattern can be another.", "The anisotropy is for 0 K, and includes the dipolar energy. We haven't tested the orbital moments against measurements.", "The remaining notes are on the crystal's structure and ground state.", "Without a U, the gap in r²SCAN+rVV10 of a compound with moments on an open d shell can be several times too narrow.", "r²SCAN+rVV10 can choose the wrong magnetic order, or give one to a crystal that really has none."], "caution": "Some of these results are doubtful; see the notes after them.", "values": {"anisotropy_constant_MJ_per_m3": 0.48, "anisotropy_energy_meV_per_magnetic_atom": 0.22, "easy_axis": "c", "direction_is_clear_of_the_known_error": false, "orbital_moments_μB": {"spins along c": {"Mn": 0.017}, "spins along a": {"Mn": 0.013}}}, "structure": {"origin_choice": 2, "cell": {"a": 4.328, "c": 7.751}, "sites": [["K", "2c", 0.25, 0.25, 0.3547], ["Mn", "2a", 0.75, 0.25, 0], ["As", "2c", 0.25, 0.25, 0.8152]], "relaxed_in": "r²SCAN+rVV10", "starting_structure": "a calculated one from the Materials Project"}, "ground_state": {"method": "r²SCAN+rVV10", "program": "dft", "energy_above_hull_meV_per_atom": 0, "magnetic_order": "antiferromagnetic"}, "notes_on_the_results": {"notes": ["Spin–orbit coupling is added to the collinear state by second variation. In r²SCAN the spin moments within atomic spheres are Mn ±4.07 μB. Without spin–orbit coupling, and on a rough k-mesh, the gap is about 1.3 eV.", "The easy axis comes out as c. Spins at right angles to it, along a, cost 0.219 meV per magnetic atom more, so K = 0.48 MJ/m³. In our tests on insulators semilocal functionals have missed by as much as this K, so which direction is easiest is in some doubt.", "In meV per magnetic atom, the energy along a less that along c is made of +0.152 from spin–orbit coupling in second variation and +0.067 from the dipolar fields between the atoms (without a sample's shape). Half the change in each element's spin–orbit energy is K +0.001, Mn +0.079, As +0.071. That splits what two elements cause together equally between them, and would add up to the first part if second order were exact.", "Orbital moments are means over a site's atoms, projected on orthogonalised (Löwdin) atomic orbitals, in second variation, and positive where parallel to the atom's spin.", "The dipolar part is summed over the spin density of the run without spin–orbit coupling. It leaves out each atom's field on itself, taking an atom to be all the points that lie nearest to it. With touching spheres as the atoms, it would be +0.070 meV per magnetic atom, in place of +0.067.", "In its projected form, r²SCAN sees the spin density only along the direction that is being tested, so a tilt of the spins away from that direction has no exchange field.", "The finest k-mesh has 288 points, with a smearing of 0.05 eV. The directions are compared by their free energies at that smearing. The PAW data and the cutoff, of 528 eV, are the defaults of the DFT code."]}, "run_times": {"this_property": ["r²SCAN single point (12 atoms, 36 k-points, spin-polarised): 11 s on 4 vCPUs (Intel Xeon).", "NumPy and SciPy, dipolar sum over the spin density: 7 s on 4 vCPUs (Intel Xeon).", "r²SCAN single point with force-theorem magnetic anisotropy, continued from the converged state, 2 runs (12 atoms, 36 k-points, spin-polarised): 47 s and 1.7 min (288-point k-mesh for the non-self-consistent bands) on 4 vCPUs (Intel Xeon).", "Together these used 11 vCPU-minutes."]}}